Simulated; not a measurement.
{"formula": "MnBr3", "space_group": "P-1", "property": "refractive index and optical absorption", "method": {"name": "r²SCAN+U+rVV10 by independent particles, moved to HSE06's gap, without excitons, local fields, phonons or spin–orbit coupling", "program": "dft", "known_error": "We have no test on magnets, and in our tests on 54 other crystals with direct gaps over 1.2 eV, it missed the refractive index measured below the gap by 3% on average."}, "notes": ["The onsets share the error of HSE06's gap. We have no test on such magnets, and in our tests on 44 magnetic insulators of 3d metals HSE06 missed the measured gap by 0.7 eV on average.", "Coordinates of k are in the reciprocal axes of the conventional cell.", "The remaining notes are on the crystal's structure and ground state.", "In our tests on five chlorides and bromides, the gap in r²SCAN with a U was up to 1.5 eV too narrow.", "r²SCAN+U+rVV10 can choose the wrong magnetic order, or give one to a crystal that really has none."], "caution": "Some of these results are doubtful; see the notes after them.", "values": {"refractive_index_at_long_wavelengths": 2.48, "electronic_permittivity": 6.28, "refractive_index_at_589_nm": 2.35, "refractive_index_at_589_nm_by_polarisation": {"at 28° from a": 2.66, "at 34° from c": 2.42, "at 54° from b": 1.94}, "birefringence_at_long_wavelengths": 0.847, "birefringence_at_589_nm": 0.714, "abbe_number": null, "onset_of_direct_absorption_at_1_per_μm_eV": 1.5, "onset_above_band_gap_eV": 0.08, "onset_of_direct_absorption_at_10_per_μm_eV": 1.63, "direct_absorption_at_589_nm_per_μm": 36, "efficiency_of_an_ideal_solar_cell_0.5_μm_thick_by_direct_absorption_percent": 30.0}, "structure": {"cell": {"a": 6.342, "b": 6.347, "c": 7.07, "alpha": 62.74, "beta": 66.96, "gamma": 64.23}, "sites": [["Mn", "2i", 0.1693, 0.1703, 0.0016], ["Br", "2i", 0.0626, 0.7769, 0.2416], ["Br", "2i", 0.2418, 0.5685, 0.7585], ["Br", "2i", 0.4117, 0.0812, 0.2419]], "relaxed_in": "r²SCAN+U+rVV10 (U = 1.7 eV on Mn)", "starting_structure": "a calculated one from the Alexandria database"}, "ground_state": {"method": "r²SCAN+U+rVV10", "program": "dft", "energy_above_hull_meV_per_atom": 67, "magnetic_order": "antiferromagnetic"}, "notes_on_the_results": {"notes": ["Every transition is moved up by 0.80 eV, which makes the least direct gap 1.48 eV, as in HSE06. The band gap in HSE06 is 1.42 eV, and without phonons nothing is absorbed between the two.", "The transition across r²SCAN+U+rVV10's least direct gap, at the zone-boundary point k = (0.5, 0, 0.5), is weak: its Kane energy 2|p|²/m is 0.01 eV, as a mean over polarisations. No transition at that point up to 3.0 eV higher has a mean Kane energy of 1 eV.", "The polarisations' onsets lie close together: their spread, from where one reaches 1 per μm to where all do, is 0.04 eV.", "Up to 8 eV, the mean ε₂, smoothed by 0.1 eV, has peaks of 11 at 2.0 eV, 3.5 at 3.1 eV and 4.3 at 4.8 eV.", "Light of 589 nm lies above the direct gap, so the index there is the real part of a complex one, which we haven't tested and which can change fast with the wavelength. The mean index doesn't rise from 656 nm to 486, where it is 3.77 and 1.95, so it has no Abbe number.", "The mean indices, the absorption, its onsets and the efficiency are from n and k averaged over the three principal polarisations, whose permittivities are the eigenvalues of the complex tensor. The electronic permittivity is the mean of those eigenvalues in the static limit, and so needn't be the mean index squared. At 589 nm the three polarisations have indices of 1.87, 2.51 and 2.66, and coefficients 4πk/λ of 5.5, 38 and 64 per μm. The principal polarisations aren't all linear here, so their indices differ from those of linear ones, which give the birefringence. Where the polarisations differ much, a real film or powder can be far from their mean, depending on its grains' size and orientation. Strong transitions at lower photon energies push at least one polarisation's ε₁ near or below zero there. Local fields and those transitions' lifetimes would move and weaken that resonance, so the values at this wavelength are only rough.", "Sunlight (AM1.5G) offers 31.9 mA/cm² above the band gap of 1.42 eV, of which a film 500 nm thick on a mirror, with no reflection at its front, absorbs 29.0 by direct transitions. With only the radiative loss of a perfect absorber with that gap, a film's efficiency would be 30.0%. That is as uncertain as the absorption near the edge.", "The shift exceeds the gap that it corrects, so the strength of the absorption near the edge is uncertain. Where that absorption is strong, the index is uncertain too, even at long wavelengths. In a magnet one shift for all transitions is crude, and those within an ion's own shell, which colour many such crystals, are missing. Local fields would lower the index and the absorption most for light polarised perpendicular to its layers. In our tests on four layered semiconductors, that index less the one within the layers was 0.2 to 0.6 too high, so a large birefringence may be half the real one, and a small one many times too small or of the wrong sign."]}, "run_times": {"this_property": ["HSE06 single point with band energies (8 atoms, 36 k-points, bands at 12 k-points, spin-polarised): 63 s on 16 vCPUs (Intel Xeon).", "r²SCAN+U+rVV10 single point with independent-particle optics (8 atoms, 180 k-points, 86 bands, k·p interpolation between the k-points, spin-polarised): 33 s on 16 vCPUs (AMD EPYC).", "r²SCAN+U+rVV10 single point with independent-particle optics (8 atoms, 180 k-points, 1 k-point for the optics, 23 empty bands, spin-polarised): 32 s on 16 vCPUs (AMD EPYC).", "Together these used 34 vCPU-minutes."]}}